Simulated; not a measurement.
{"formula": "Zr3NiP2", "space_group": "Pnma", "property": "plasma frequency and Fermi velocity", "method": {"name": "r²SCAN", "program": "The DFT code and BoltzTraP2 26.3.1", "known_error": "In our tests on 28 metals, its plasma frequencies missed the measured ones by 13% in the median and were mostly too high, most of all in the magnets Fe and FeSn, at 1.7 and 2.6 times the measured."}, "notes": ["BoltzTraP2 interpolated the bands from 625 irreducible k-points. The sums over the Fermi surface are at 300 K, without spin–orbit coupling. The plasma frequency is Drude's, unscreened. All electrons are taken to have one mean free path λ, which isn't calculated. Correlations that make electrons heavier are left out."], "values": {"plasma_frequency_eV": 2.71, "rms_fermi_velocity_1e5_m_per_s": 2.95, "resistivity_times_mean_free_path_1e-16_ohm_m2": 21.2, "lowest_plasma_frequency_eV": 1.84, "highest_plasma_frequency_eV": 3.43, "resistivity_times_mean_free_path_along_best_axis_1e-16_ohm_m2": 13.6, "resistivity_times_mean_free_path_along_worst_axis_1e-16_ohm_m2": 42.5}, "structure": {"cell": {"a": 10.499, "b": 3.674, "c": 10.432}, "sites": [["Zr", "4c", 0.0526, 0.25, 0.1214], ["Zr", "4c", 0.2048, 0.25, 0.7955], ["Zr", "4c", 0.3795, 0.25, 0.0654], ["Ni", "4c", 0.129, 0.25, 0.3771], ["P", "4c", 0.3091, 0.25, 0.4954], ["P", "4c", 0.4705, 0.25, 0.8132]], "relaxed_in": "r²SCAN", "starting_structure": "a calculated one from the Alexandria database"}, "ground_state": {"method": "r²SCAN", "program": "dft", "energy_above_hull_meV_per_atom": 18, "magnetic_order": "none"}, "notes_on_the_results": {"notes": ["The plasma frequency is 3.43 eV along b, 2.62 along c and 1.84 along a, with a root mean square of 2.71. On their own k-mesh, these sums have 0.54 states per eV and atom at the Fermi level.", "The resistivity times λ is 13.6 × 10⁻¹⁶ Ω m² along b, 22.6 along c and 42.5 along a, with a harmonic mean of 21.2."]}, "run_times": {"this_property": ["r²SCAN single point with band energies, 7 runs (24 atoms, 108 k-points): from 12 s (bands at 50 k-points) to 1.9 min (bands at 320 k-points) on 16 vCPUs, summing to 7.3 min.", "BoltzTraP2, band interpolation and Boltzmann transport, 4 runs (24 atoms, 10 bands): from 3 s (50 irreducible k-points) to 5 s (625 irreducible k-points) on 4 vCPUs (AMD EPYC), summing to 14 s.", "Together these used 2.0 vCPU-hours."]}}